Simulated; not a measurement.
{"defect": "interstitial H", "place": "5.7 Å into the amorphous SiO₂ from interface 2, relaxed Si₀.₂₅Ge₀.₇₅(001) under SiO₂", "stack": "SiO₂ on relaxed Si₀.₂₅Ge₀.₇₅(001)", "series": ["interstitial H beside site 153 in a stack of SiO₂ on relaxed Si₀.₅Ge₀.₅(001), and in stacks of the same bonding, by the channel's share of Ge", "interstitial H in a stack of SiO₂ on relaxed Si₀.₂₅Ge₀.₇₅(001), by its depth at interface 1, relaxed Si₀.₂₅Ge₀.₇₅(001) under SiO₂"], "model": "The clean cell has 212 atoms and is 11.2 × 11.2 Å in the plane. It repeats 18 Å of Si₀.₂₅Ge₀.₇₅ and 12 Å of amorphous SiO₂, with no vacuum. In the plane the Si₀.₂₅Ge₀.₇₅ has r²SCAN's lattice constant (a = 5.611 Å). The alloy is ordered, but its atoms that bond to the film's anions are all Si, and those that bear H are Ge. Its band edges are those of a 16-atom cell of another order, which in r²SCAN lay within 0.06 eV (about 10% of the gap) of the mean of six random 64-atom ones. The film is one small, fully bonded network of about 2.2 g/cm³, which stands in for the glass. The channel's atoms with one, two and three bonds to O number 5, 2 and 1 at interface 1, and 4, 3 and 2 at interface 2. The cell has the bonds of a model of SiO₂ on relaxed Si₀.₅Ge₀.₅(001). That is one of 48 networks that were annealed by switching bonds under a model of springs, with four H atoms on chosen sorts of site. The learned potential PET-MAD relaxed the lowest, and r²SCAN chose among eight for a low energy, a clean gap, a small field in the channel and a usual density. The cell was aged until 47 anneals and pushes with PET-MAD proposed nothing that r²SCAN put 0.01 eV lower. r²SCAN then relaxed its atoms and its period. A real interface has many local structures, and this is only one. The alloy's order has two planes of pure Ge and two of half Ge in turn, which a trend with depth will follow.", "method": "Plane-wave PAW DFT in our DFT code, with waves that fade out about a cutoff of 510 eV and end at 561, the one k-point (¼, ¼, ¼) and 0.01 eV of Gaussian smearing. The meta-GGA r²SCAN and the screened hybrid HSE06 each relaxed all the atoms, at a fixed lattice. The learned potential PET-MAD, which knows no charge, relaxed 74 starts near this site and proposed 32 forms. Rough neutral single points, and then the relaxed states' orbitals, suggested which charges could be stable with the Fermi level between about -1.6 and 2.5 eV on HSE06's scale below. No charge past ±4 was tried, nor past ±2 in a cell that differs from the clean one only by an O atom or an added H. r²SCAN relaxed the likeliest forms, and some that were built by rule, with the charge +1, 0 or −1. In each charge that it held, it also relaxed any new form among the lowest two that another learned potential found from those forms and 32 or more distortions. That search had two rounds, whose starts and forms are counted together, repeats included. The second had more and other distortions, and handed up to twice as many forms to r²SCAN. HSE06 relaxed the lowest of them and further starts, with the charge +1, 0 or −1. Each charge's lowest state was then solved again, in every functional, with a free spin and a search for lower electronic states. A charge counts only if it stays at the defect. Its periodic images are removed by this study's own solution of Komsa and Pasquarello's model, with a Gaussian charge and a fitted dipole between layers of calculated permittivity, lined up at the far atoms. As a check, HSE06 relaxed each state again in a cell of twice the area, without that search. A layer's band edges are calculated apart, in the same functional on a k-mesh, and lined up by the potential at its inner atoms. They are the bulk material's, and lack a thin layer's confinement, though a monolayer's are those of the lone sheet. A crystal's have r²SCAN's shift from spin–orbit coupling, which nothing else has, and a glass's lie in the tails of its bands. No energy has vibrations or temperature.", "known_errors": "Against 10 measured levels of dangling bonds at Si and SiC under SiO₂, HSE06 was 0.58 eV off on average (28% of the gap). That failed our check, as it did no better between like cases than predicting no change. On Si its +1/0 levels were on average 0.31 eV too low (28%), and its 0/−1 levels 0.13 eV too high (12%). On SiC those of a C adatom over a second-layer C, which may not be the measured centre, were 2.01 eV too high (62%). Against 46 measured levels of main-group defects in bulk crystals, placed in the middle of such stacks' channels, HSE06 gave a value for 43, and was 0.13 eV off on average (7% of the gap). That missed our marks, but beat predicting no change between like cases. Against 24 measured levels of transition metals placed likewise, HSE06 was 0.18 eV off on average (13% of the gap). That passed our check. Against 9 measured levels in insulators, which are less surely assigned, HSE06 gave a value for 7, and was 0.54 eV off on average (8% of the insulator's calculated gap), mostly too low. That missed our marks, but beat predicting no change between like cases. Against 36 measured valence offsets at insulators, HSE06 was 0.73 eV off on average (36% of their size), mostly too low. That missed our marks, but beat predicting no change between like cases. HSE06's isotropic hyperfine couplings were a median of 22% from 9 measured ones. That missed our marks, but beat predicting no change between like cases. This stack's HSE06 barrier for electrons from Si₀.₂₅Ge₀.₇₅ into amorphous SiO₂, as a mean over its interfaces, is 0.81 eV (26%) under one laboratory's measurement. A 4×4 k-mesh moved r²SCAN's formation energies of seven defects by up to 0.03 eV (about 1%) in a stack on Si that is 12 Å wide, and a Si vacancy's by 0.18 eV (about 5%) in one of 11 Å. The search for forms had one round unless the method says two, and it can miss a lower one, above all in a glass. After one round, a harder search put some charge over 0.1 eV lower in r²SCAN in 18 of 70 random defects, by 0.55 eV on average (19% of those formation energies) and up to 1.3. After two, a third round did so in 8 of 50 others, by 0.47 eV on average (23% of those formation energies) and up to 1.0. A state with fewer than two unpaired electrons had our DFT code's light search for lower electronic states, and its standard one lowered none of 180 such states. In 139 defects, VASP's r²SCAN levels on the same structures differed by 0.02 eV on average (0.8% of the first layer's HSE06 gap).", "notes": ["The defect may have further levels in its own layer's wider gap, since a charge whose orbital lies in the bands of Si₀.₂₅Ge₀.₇₅ can't be kept on it here.", "In charge −1 it lies 5.1 Å into the amorphous SiO₂ from interface 1, relaxed Si₀.₂₅Ge₀.₇₅(001) under SiO₂.", "At a level outside the gap of Si₀.₂₅Ge₀.₇₅, one of the two charges would in time give its carrier to those bands. It stays at the defect here, since this thin cell's gap is wider or its own atoms hold it."], "conventions": "Edges, levels and orbitals count from each functional's own valence edge of Si₀.₂₅Ge₀.₇₅, where that layer comes nearest to the defect. A formation energy has the Fermi level there, and exchanges atoms with H₂ molecules. Atoms keep their numbers in the clean stack. The near atoms' places count from the defect's centre, with z across the layers. Each is at its periodic image nearest that, so a bond may cross the cell's edge. An IAO charge is an atom's charge in our DFT code's intrinsic atomic orbitals. A distortion includes any shift of whole layers against each other, which so small a cell can exaggerate.", "band_edges_eV": {"HSE06": {"Si₀.₂₅Ge₀.₇₅": {"valence": 0.0, "conduction": 0.83}, "amorphous SiO₂": {"valence": -4.39, "conduction": 3.09}}, "HISS": {"Si₀.₂₅Ge₀.₇₅": {"valence": 0.0, "conduction": 1.11}, "amorphous SiO₂": {"valence": -4.94, "conduction": 3.6}}, "TASK": {"Si₀.₂₅Ge₀.₇₅": {"valence": 0.0, "conduction": 0.82}, "amorphous SiO₂": {"valence": -4.14, "conduction": 4.36}}, "r²SCAN": {"Si₀.₂₅Ge₀.₇₅": {"valence": 0.0, "conduction": 0.48}, "amorphous SiO₂": {"valence": -3.75, "conduction": 2.61}}, "G₀W₀ from HSE06, in the bulk crystal, on HSE06's scale, with no like correction to the defect's levels": {"known_error": "G₀W₀'s edges aren't shown to be better than the hybrids'. It has no vertex terms or vibrations, its gap of Si is 1.41 eV, or 26% over the 1.12 measured at room temperature, and a start from r²SCAN made seven crystals' gaps 6 to 15% narrower.", "Si₀.₂₅Ge₀.₇₅": {"valence": -0.53, "conduction": 0.48}}}, "lowest held charges as the Fermi level rises through the gap of Si₀.₂₅Ge₀.₇₅": {"HSE06": ["+1", "−1"], "HISS": ["+1", "−1"], "TASK": ["−1"], "r²SCAN": ["−1"]}, "charge_transition_levels": [{"charges": "+1/0", "eV": {"HSE06": 0.84, "HISS": 0.93, "TASK": 0.42, "r²SCAN": 0.49}, "against Si₀.₂₅Ge₀.₇₅": {"over the conduction edge": ["HSE06", "r²SCAN"], "in the gap": ["HISS", "TASK"]}, "in_HSE06": {"both_charges_can_be_the_lowest": false, "mass_weighted_distortion_angstrom_root_u": 4.6, "note": "The two charges differ in their bonds, so the distortion and any relaxation energy include that rebonding, which may have a barrier.", "from the edges of Si₀.₂₅Ge₀.₇₅, eV": {"over_valence": 0.84, "under_conduction": -0.01}, "from the edges of amorphous SiO₂, eV": {"over_valence": 5.22, "under_conduction": 2.25}, "eV in a cell of twice the area": 0.86}}, {"charges": "+1/−1", "eV": {"HSE06": 0.18, "HISS": 0.36, "TASK": -0.2, "r²SCAN": -0.11}, "against Si₀.₂₅Ge₀.₇₅": {"in the gap": ["HSE06", "HISS"], "under the valence edge": ["TASK", "r²SCAN"]}, "in_HSE06": {"both_charges_can_be_the_lowest": true, "mass_weighted_distortion_angstrom_root_u": 7.4, "note": "The two charges differ in their bonds, so the distortion and any relaxation energy include that rebonding, which may have a barrier.", "from the edges of Si₀.₂₅Ge₀.₇₅, eV": {"over_valence": 0.18, "under_conduction": 0.65}, "from the edges of amorphous SiO₂, eV": {"over_valence": 4.57, "under_conduction": 2.91}, "eV in a cell of twice the area": 0.2}}, {"charges": "0/−1", "eV": {"HSE06": -0.48, "HISS": -0.2, "TASK": -0.82, "r²SCAN": -0.71}, "against Si₀.₂₅Ge₀.₇₅": {"under the valence edge": ["HSE06", "HISS", "TASK", "r²SCAN"]}, "in_HSE06": {"both_charges_can_be_the_lowest": false, "mass_weighted_distortion_angstrom_root_u": 6.2, "note": "The two charges differ in their bonds, so the distortion and any relaxation energy include that rebonding, which may have a barrier.", "from the edges of Si₀.₂₅Ge₀.₇₅, eV": {"over_valence": -0.48, "under_conduction": 1.31}, "from the edges of amorphous SiO₂, eV": {"over_valence": 3.91, "under_conduction": 3.56}, "eV in a cell of twice the area": -0.46}}], "U = E(q+1) + E(q−1) − 2E(q), in eV, by q": {"0": {"HSE06": -1.31, "HISS": -1.14, "TASK": -1.23, "r²SCAN": -1.21}}, "charge_states": [{"charge": "+1", "formation_energy_eV": {"HSE06": 1.55, "HISS": 1.43, "r²SCAN": 1.82}, "in_HSE06": {"net_spin_moment_mu_B": 0, "atoms": [{"atom": "H213", "bonds_angstrom": {"O162": 0.993}, "iao_charge": 0.42}], "new_bonds_angstrom": {"O162–H213": 0.99}, "largest_move_of_a_host_atom_angstrom": {"within 5 Å": 0.36, "beyond": 0.13}, "included_correction_for_periodic_images_eV": 0.15, "near_atoms_angstrom": {"O173": [-1.57, 1.36, 1.36], "O153": [-0.24, -2.34, -0.93], "O203": [0.92, 0.43, -2.53], "O149": [1.95, -1.85, 0.43], "O181": [0.93, 2.48, -0.96], "O177": [0.72, 1.02, 2.62], "Si132": [0.36, 1.98, -2.38], "H213": [2.84, -0.97, -0.94], "Si135": [1.07, -3.03, -0.29], "O184": [-2.69, -1.44, -1.06], "Si122": [-0.76, 1.63, 2.75], "Si134": [-1.66, -2.5, -1.69], "O198": [-1.24, 2.08, -2.56], "O187": [2.53, 2.23, 1.21], "Si118": [2.32, 1.22, 2.48], "O210": [3.06, -0.2, 2.09], "Si115": [1.9, 3.25, 0.11], "O162": [3.28, -0.68, -1.78]}}, "change of HSE06's formation energy in a cell of twice the area, eV": -0.02, "higher_forms_without_the_electronic_search": {"r²SCAN": [{"eV_higher": 0.11, "net_spin_moment_mu_B": 0, "new_bonds_angstrom": {"O149–H213": 1.02}}]}}, {"charge": "0", "formation_energy_eV": {"HSE06": 2.39, "HISS": 2.36, "r²SCAN": 2.32}, "in_HSE06": {"net_spin_moment_mu_B": 1, "atoms": [{"atom": "H213", "bonds_angstrom": {}, "iao_charge": 0.0}], "largest_move_of_a_host_atom_angstrom": {"within 5 Å": 0.06, "beyond": 0.05}, "hirshfeld_spins": {"H213": 0.8}, "hyperfine_couplings_MHz": [{"atom": "H213", "isotope": "H-1", "isotropic": 1467.8, "principal_values": [1465.8, 1468.3, 1469.3]}, {"atom": "O173", "isotope": "O-17", "isotropic": -19.1, "principal_values": [-23.7, -16.9, -16.8]}, {"atom": "O153", "isotope": "O-17", "isotropic": -10.5, "principal_values": [-14.6, -8.5, -8.4]}, {"atom": "O203", "isotope": "O-17", "isotropic": -8.7, "principal_values": [-12.3, -7.0, -6.9]}], "localised_orbitals": [{"eV": -3.23, "spin": "up", "filling": 1.0, "share_on_the_near_atoms": 0.93, "largest_shares": {"H213": 0.77}}], "included_correction_for_periodic_images_eV": 0.0, "near_atoms_angstrom": {"H213": [0.0, 0.0, 0.0], "O173": [-1.59, 1.43, 1.4], "O153": [-0.26, -2.45, -0.95], "O149": [1.74, -2.04, 0.68], "O203": [0.96, 0.46, -2.58], "O181": [0.92, 2.5, -0.96], "O177": [0.71, 1.06, 2.64], "Si132": [0.38, 1.97, -2.39], "O184": [-2.66, -1.42, -1.05], "Si135": [1.02, -3.12, -0.27], "Si122": [-0.77, 1.66, 2.78], "Si134": [-1.69, -2.52, -1.7], "O198": [-1.23, 2.09, -2.58], "O187": [2.57, 2.17, 1.19], "Si118": [2.31, 1.19, 2.47], "O210": [3.0, -0.25, 2.12], "Si115": [1.9, 3.21, 0.12]}}, "change of HSE06's formation energy in a cell of twice the area, eV": 0.0, "higher_forms_without_the_electronic_search": {"r²SCAN": [{"eV_higher": 0.3, "net_spin_moment_mu_B": 1, "new_bonds_angstrom": {"O203–H213": 0.96}, "broken_bonds_angstrom": {"Si124–O203": 2.92}}]}}, {"charge": "−1", "formation_energy_eV": {"HSE06": 1.92, "HISS": 2.16, "r²SCAN": 1.6}, "in_HSE06": {"net_spin_moment_mu_B": 0, "atoms": [{"atom": "H213", "bonds_angstrom": {"Si132": 1.496}, "iao_charge": -0.25}], "new_bonds_angstrom": {"Si132–H213": 1.5}, "largest_move_of_a_host_atom_angstrom": {"within 5 Å": 0.6, "beyond": 0.2}, "localised_orbitals": [{"eV": -1.73, "spin": "both", "filling": 1.0, "share_on_the_near_atoms": 0.9, "largest_shares": {"H213": 0.46, "O198": 0.19, "O181": 0.09, "O203": 0.07}}], "included_correction_for_periodic_images_eV": 0.13, "near_atoms_angstrom": {"H213": [-0.77, 1.07, -1.27], "O173": [-1.53, 1.37, 1.38], "O153": [-0.22, -2.38, -0.94], "O203": [0.94, 0.33, -2.56], "O149": [1.79, -1.98, 0.7], "Si132": [0.13, 1.8, -2.21], "O181": [1.01, 2.55, -0.98], "O177": [0.75, 1.07, 2.66], "O184": [-2.62, -1.34, -1.13], "Si135": [1.06, -3.06, -0.25], "Si122": [-0.74, 1.65, 2.75], "Si134": [-1.63, -2.46, -1.7], "Si118": [2.35, 1.24, 2.46], "O187": [2.6, 2.25, 1.22], "O210": [3.06, -0.19, 2.12], "Si115": [1.91, 3.25, 0.1], "O198": [-1.31, 2.54, -2.93]}}, "change of HSE06's formation energy in a cell of twice the area, eV": 0.01, "higher_forms_without_the_electronic_search": {"r²SCAN": [{"eV_higher": 0.45, "net_spin_moment_mu_B": 0, "new_bonds_angstrom": {"Si134–H213": 1.49}}, {"eV_higher": 0.54, "net_spin_moment_mu_B": 0, "new_bonds_angstrom": {"Si124–H213": 1.5}}, {"eV_higher": 0.86, "net_spin_moment_mu_B": 0, "new_bonds_angstrom": {"Si129–H213": 1.55}}, {"eV_higher": 0.97, "net_spin_moment_mu_B": 0, "new_bonds_angstrom": {"Si135–H213": 1.52}}, {"eV_higher": 1.51, "net_spin_moment_mu_B": 0, "new_bonds_angstrom": {"O203–H213": 1.02}, "broken_bonds_angstrom": {"Si124–O203": 3.07}}]}}], "agreement_of_the_functionals": {"formation_energies_of_one_sign": "3 of 3"}, "run_times": ["r²SCAN relaxation in our DFT code, 16 runs (212 to 213 atoms): 55 to 649 s each on 16 vCPUs (AMD EPYC, Intel Xeon).", "search of the defect's forms with the learned potential PET-MAD, 2 runs (213 atoms): 342 to 447 s each on 16 vCPUs (AMD EPYC).", "r²SCAN single point with a search for lower states in our DFT code (212 atoms): 140 s on 16 vCPUs (AMD EPYC).", "r²SCAN rough single points on the proposed forms in our DFT code, 7 runs (213 atoms): 89 to 298 s each on 16 vCPUs (AMD EPYC, AMD EPYC 9755, Intel Xeon, Intel Xeon 6975P-C, Intel Xeon Platinum 8488C).", "relaxations with a learned potential, and not DFT, 6 runs (213 atoms): 5 to 11 s each on one shared H100.", "r²SCAN single point with a search for lower states in our DFT code, 3 runs (213 atoms): 12 to 14 s each on one H100.", "r²SCAN relaxation in our DFT code, 10 runs (213 atoms): 13 to 26 s each on one H100.", "HSE06 relaxation in our DFT code (212 atoms): 328 s on 16 vCPUs (AMD EPYC).", "HSE06 single point with a search for lower states in our DFT code (212 atoms): 38 s on one H200.", "HSE06 relaxation in our DFT code, 6 runs (213 to 425 atoms): 16 to 70 s each on one H100.", "HSE06 single point with a search for lower states in our DFT code, 3 runs (213 atoms): 38 to 41 s each on one H100.", "HISS single point with a search for lower states in our DFT code, 4 runs (212 to 213 atoms): 54 to 64 s each on one H100.", "TASK single point with a search for lower states in our DFT code, 3 runs (213 atoms): 12 to 15 s each on one H100.", "TASK single point with a search for lower states in our DFT code (212 atoms): 139 s on 16 vCPUs (AMD EPYC).", "HSE06 relaxation in our DFT code (424 atoms): 44 s on one H200."]}